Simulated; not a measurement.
{"formula": "SrC2O2N2", "space_group": "R3c", "property": "surface energy and band edges", "of": {"face": "(0 1 -1 2)", "terminations": ["half a plane of Sr, with O at 0.32 Å beneath it as cut", "half a plane of Sr, with O at 0.44 Å beneath it as cut"]}, "method": {"name": "r²SCAN on a slab", "program": "dft"}, "notes": ["The cut leaves half of one plane on each side, and a face that ends in a whole plane can have very different values.", "The cut breaks 10.4 Sr–O (2.53 to 3.06 Å) and 2.1 Sr–N (2.59 to 2.60 Å) bonds per nm², for the two new faces together.", "The slab's two sides differ, so its energy and stress are their means, and any pair of numbers is in the order of the terminations.", "The slab is bare and stoichiometric. A learned potential (PET-OMat) chose its cut.", "The remaining notes are on the crystal's structure and ground state.", "The gap in r²SCAN is typically 20 to 30% too narrow, by our tests."], "caution": "Some of these results are doubtful; see the notes after them.", "structure": {"cell": {"a": 11.914, "c": 12.56}, "sites": [["Sr", "18b", 0.0049, 0.3573, 0], ["C", "18b", 0.1204, 0.022, 0.1416], ["C", "18b", 0.1263, 0.0423, 0.8811], ["O", "18b", 0.141, 0.4278, 0.8132], ["O", "18b", 0.1704, 0.4175, 0.5421], ["N", "18b", 0.023, 0.1247, 0.6405], ["N", "18b", 0.0442, 0.1306, 0.3827]], "relaxed_in": "r²SCAN", "starting_structure": "a measured one from the Crystallography Open Database", "slab": {"atoms": 126, "thickness_A": 16.1, "surface_cell": {"a": 8.05, "b": 11.91, "gamma": 90.0}}}, "values": {"mean_surface_energy_J_per_m2": null, "ionisation_energy_eV": null, "electron_affinity_eV": null}, "ground_state": {"method": "r²SCAN", "program": "dft", "energy_above_hull_meV_per_atom": 0, "magnetic_order": "none"}, "notes_on_the_results": {"notes": ["As cut, the slab has an electric field inside, from a polar cut or from charge that passes between its sides, and it wasn't relaxed. Another termination of this face needn't have one. Such a field tilts a slab's levels, and makes its energy depend on its thickness. So its figures are unreliable, and none is given as a value."], "on_the_method": {"known_error": "None applies, since it gives no value."}}, "run_times": {"this_property": ["The learned potential PET-OMat, first guess at the structure, which DFT may not use (42 atoms): 10 s on 4 vCPUs (Intel Xeon).", "The learned potential PET-OMat, screening and relaxations of candidate slabs, 8 runs: from 13 s (at most 128 atoms) to 16 min (at most 200 atoms, 6 faces) on 16 vCPUs, summing to 53 min.", "r²SCAN single point, 13 runs: from 19 s (84 atoms, 4 k-points, cell with vacuum) to 14 min (252 atoms, 21 k-points, cell with vacuum) on 16 vCPUs (AMD EPYC), summing to 62 min.", "r²SCAN single point (42 atoms, 32 k-points): 21 s on 4 vCPUs (AMD EPYC).", "r²SCAN single point, 4 runs (42 atoms): from 17 s (24 k-points) to 61 s (30 k-points) on 4 vCPUs, summing to 3.0 min.", "r²SCAN single point (84 atoms, 6 k-points, cell with vacuum): 24 s on 16 vCPUs (AMD EPYC).", "r²SCAN relaxation in a fixed cell (84 atoms, 4 k-points, cell with vacuum, 6 steps): 4 s on one H100 GPU.", "r²SCAN relaxation in a fixed cell (126 atoms, 4 k-points, cell with vacuum, 8 steps): 73 s on 16 vCPUs (AMD EPYC).", "r²SCAN single point with band energies (126 atoms, 6 k-points, bands at 17 k-points, cell with vacuum): 2.3 min on 16 vCPUs (AMD EPYC).", "r²SCAN single point with band energies (42 atoms, 3×3×3 k-mesh, bands at 1 k-point): 20 s on 4 vCPUs (AMD EPYC).", "HSE06 single point with band energies (42 atoms, 3×3×3 k-mesh, bands at 1 k-point): 48 s on 16 vCPUs (AMD EPYC).", "HSE06 single point (84 atoms, 4 k-points, cell with vacuum): 2.0 min on 16 vCPUs (AMD EPYC).", "Together these used 33 vCPU-hours and 4 s of an H100.", "These runs were for 7 cuts of its faces together."]}}